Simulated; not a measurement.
{"step": "CH2CH* → C2H2* + H*", "face": "Mo₃Si(110)", "about": "Part of a network of reactions for the thermal atomic layer deposition of Mo3Si on itself. The slab was cut from the crystal at rev-vdW-DF2's lattice (a = 4.891 Å), and is 6.7 Å thick, with its lowest 44% of atoms held and Si outermost. In rev-vdW-DF2 it had the lowest surface energy of 15 endings of 5 low-index faces that aren't polar, each in its smallest cell, at chemical potentials midway between those of the film's equilibria with its two neighbouring solids. In rev-vdW-DF2's tests of this slab with Cl, CO and an adatom, a finer k-mesh than the energies' moved an energy of adsorption by up to 0.008 eV (0.5%), a wider cell (where the site was the same) by 0.005 eV (0.3%), and more held layers by 0.05 eV (3.1%), where the percentages are of those energies' mean size.", "method": "Plane-wave PAW DFT in our DFT code. rev-vdW-DF2 made the structures and vibrations, from starts that learned potentials proposed, and r²SCAN+rVV10, optB88-vdW and RPBE are single points on those structures. optB88-vdW is close kin to rev-vdW-DF2, so their agreement shows little, and RPBE has no dispersion, so it binds large fragments too weakly. A star marks what is adsorbed. Each fragment is alone in its cell on a clean face, where a film that grows is crowded and rough. Energies are electronic, with no zero-point energy unless they say so. The slab is Mo48Si24, with its lowest 32 atoms held, in a cell of 1.35 nm² by 22.5 Å, with a dipole correction. Its k-mesh is 2×2 shifted for structures and 3×3 shifted for energies, which are extrapolated from a Gaussian smearing of 0.2 eV. Each energy had a search for lower electronic states. rev-vdW-DF2's also tested for a magnet, and the other methods have spin only where it found one. Wavenumbers are with the slab held still, so by the reduced mass the stretch of a bond to one of its atoms is too low, by up to about half where that atom is much the lighter. Reactants and products are each at their lowest found, and apart, from runs that aren't among those timed here. Atoms count as bonded within 1.22 times the sum of their covalent radii plus 0.1 Å, and hollows of different stacking aren't told apart.", "search": "The learned potential PET-MAD began 18 scans and 40 guesses with the bonds half made, and refined the lowest, which it also tried at 24 other places. Another learned potential climbed from 32 copies of the lowest tops. DFT tried 3 of the lowest paths, and a lower one may exist. Moves between sites and conformers are taken to be faster than the step. One calculator jumped between all these structures, which is the likely cause of any warning on its trajectory's energy.", "known_errors": ["Against 15 barriers of small molecules on Ru, Rh, Ir and NiAl, derived from measurements (three are those of functionals that match molecular beams, one of them RPBE), the mean absolute error was 0.41 eV (46% of the mean size) in rev-vdW-DF2, 0.50 (55%) in r²SCAN+rVV10, 0.35 (39%) in optB88-vdW and 0.16 (18%) in RPBE. On average rev-vdW-DF2 put the 7 from the gas 0.56 eV (77%) too low, the 5 splittings on the surface 0.29 eV (31%) too low and the 3 recombinations 0.28 eV (22%) too high. In rev-vdW-DF2, 29 differences between them of over 0.2 eV (0.87 on average) were 58% off, and 86% had the right sign. So rev-vdW-DF2 missed our pass mark (0.2 eV and 25%, with differences under 50% off and 85% right in sign). RPBE met it. Trends between faces are barely tested. No measured case had a halogen, a precursor or a large ligand, or was on Mo or a silicide.", "A random 162 steps were searched again on PET-MAD alone, about three times as hard and from another seed. In rev-vdW-DF2 its top was over 0.1 eV lower (about 14% of a typical barrier) in 24, and that much higher in 11. Only 10 of the lower ones were converged saddles that lead to the products, and those were at most 0.5 eV lower.", "As a test of the program alone, VASP made r²SCAN+rVV10 single points on the same structures for 1099 steps of smaller fragments without spin. Its barriers differed from our DFT code's by a mean 0.004 eV (0.6% of their mean size), and by at most 0.03."], "outcome": "The top is a saddle that was converged on DFT's forces, with a negative curvature along its mode. DFT relaxations from its two sides gave the structures before and after it. Those could stop at 0.05 eV/Å, so either may be a shelf and no true minimum.", "top_above_the_reactants_eV": {"rev-vdW-DF2": 0.71, "r²SCAN+rVV10": 0.77, "optB88-vdW": 0.8, "RPBE": 0.82, "range": "0.11 eV, 14% of their mean size (0.09 eV without RPBE)"}, "reaction_energy_eV": {"rev-vdW-DF2": 0.33, "r²SCAN+rVV10": 0.33, "optB88-vdW": 0.43, "RPBE": 0.45, "range": "0.12 eV, 31% of their mean size (0.10 eV without RPBE)", "signs": "agree"}, "rates": {"about": "By transition-state theory, at kT/h over the highest in free energy of the top and the two sides, with no tunnelling, diffusion or count of equivalent paths. Where two fragments meet, a constant is per site, and is to be multiplied by both coverages. The adsorbate's atoms vibrate harmonically on a rigid slab, with imaginary modes and those under 50 cm⁻¹ raised to that, which understates the entropy of what is loosely bound.", "°C": [200, 300, 400], "forward": {"rev-vdW-DF2_zero_point_change_to_the_top_eV": -0.17, "rev-vdW-DF2_prefactor_over_the_top_at_300_°C_per_s": "5.6e+12", "log10_rate_constant_per_s": {"rev-vdW-DF2": [6.9, 8.0, 8.7], "r²SCAN+rVV10": [6.3, 7.5, 8.3], "optB88-vdW": [6.0, 7.2, 8.1], "RPBE": [5.8, 7.1, 8.0], "range": [1.1, 0.9, 0.7], "range_without_RPBE": [0.9, 0.8, 0.6]}}, "backward": {"rev-vdW-DF2_zero_point_change_to_the_top_eV": -0.04, "rev-vdW-DF2_prefactor_over_the_top_at_300_°C_per_s": "1.3e+13", "log10_rate_constant_per_s": {"rev-vdW-DF2": [9.4, 10.1, 10.6], "r²SCAN+rVV10": [8.8, 9.6, 10.2], "optB88-vdW": [9.5, 10.2, 10.6], "RPBE": [9.6, 10.3, 10.7], "range": [0.8, 0.7, 0.5], "range_without_RPBE": [0.7, 0.6, 0.4]}}}, "in_rev-vdW-DF2": {"apart": {"CH2CH*": "C to 1 Mo and 1 Si; C to 1 Mo", "C2H2*": "C to 1 Mo and 1 Si; C to 2 Mo", "H*": "H to 3 Mo"}, "along_the_path": {"before": {"eV_against_the_top_on_the_structures_mesh": -0.41, "parting_C3–H4_Å": 1.16, "bonded": "C to 1 Mo and 1 Si; C to 2 Mo; H to 1 Mo"}, "top": {"eV_against_the_top_on_the_structures_mesh": 0.0, "parting_C3–H4_Å": 1.72, "bonded": "C to 1 Mo and 1 Si; C to 2 Mo and 1 Si; H to 1 Mo"}, "after": {"eV_against_the_top_on_the_structures_mesh": -0.3, "parting_C3–H4_Å": 2.57, "bonded": "C to 1 Mo and 1 Si; C to 2 Mo and 1 Si; H to 1 Mo and 1 Si"}}, "at_the_top": {"bonds_to_the_slab_Å": {"C1–Si(s)": [1.87], "C1–Mo(s)": [2.27], "C3–Mo(s)": [2.21, 2.46], "C3–Si(s)": [2.42], "H4–Mo(s)": [1.76]}, "own_bonds_Å": {"C1–H2": 1.1, "C1–C3": 1.42, "C3–H5": 1.1}, "bader_charge_e": -1.35, "bader_charges_e": {"C1": -0.87, "H2": 0.05, "C3": -0.43, "H4": -0.15, "H5": 0.05}, "work_function_eV": {"clean": 4.7, "with_it": 4.46}, "d_band_centre_of_the_bonded_atoms_when_clean_eV": -0.28, "largest_move_of_a_slab_atom_Å": 0.2, "wavenumbers_cm-1": "738i 205 244 341 482 536 601 712 906 1020 1180 1205 1715 2981 3021", "structure_Å": "C1 0.00 0.00 1.34; H2 0.62 0.25 2.21; C3 -0.76 -1.20 1.26; H4 -2.45 -0.89 1.22; H5 -0.73 -1.87 2.13; Mo(s) 0.95 -0.96 -0.49; Si(s) -0.55 1.20 0.02; Mo(s) -2.12 -1.24 -0.48; Si(s) -0.47 -3.20 -0.05"}}, "run_times": ["a search for a fragment's poses with the learned potential PET-MAD (77 atoms): 117 s on 16 vCPUs (AMD EPYC).", "a search for a step's saddles with the learned potential PET-MAD (77 atoms): 835 s on 16 vCPUs (Intel Xeon).", "rev-vdW-DF2 search for a saddle and its ends in our DFT code, with the learned potential PET-MAD choosing the steps (77 atoms): 955 s on 16 vCPUs (AMD EPYC).", "rev-vdW-DF2 relaxation of a slab in our DFT code (72 atoms): 31 s on 16 vCPUs (AMD EPYC).", "rev-vdW-DF2 single point on a slab in our DFT code, with a search for lower electronic states, 3 runs (72 to 77 atoms): 19 to 1,138 s each on 16 vCPUs (AMD EPYC, Intel Xeon).", "r²SCAN+rVV10 single point on a slab in our DFT code, with a search for lower electronic states, 2 runs (72 to 77 atoms): 95 to 139 s each on 16 vCPUs (AMD EPYC).", "optB88-vdW single point on a slab in our DFT code, with a search for lower electronic states, 2 runs (72 to 77 atoms): 30 to 94 s each on 16 vCPUs (AMD EPYC, Intel Xeon).", "RPBE single point on a slab in our DFT code, with a search for lower electronic states, 2 runs (72 to 77 atoms): 39 to 40 s each on 16 vCPUs (AMD EPYC).", "searches for saddles and their ends with a learned potential, and not DFT (77 atoms): 5 s on one shared H100.", "rev-vdW-DF2 force constants of an adsorbate by finite differences in our DFT code (77 atoms): 1,926 s on 16 vCPUs (Intel Xeon)."]}